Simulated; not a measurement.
{"formula": "C15H13Br2MnN3", "space_group": "P-1", "property": "effective masses", "method": {"name": "r²SCAN+rVV10 without spin–orbit coupling or phonons, as the bare bands' conductivity masses, averaged over each edge's carriers at 300 K", "program": "The DFT code and BoltzTraP2 26.3.1"}, "notes": ["A carrier's mass is the harmonic mean over directions.", "The distance to the next band is the least at one k-point, among the states within 0.1 eV of the edge.", "The moments are held in their order, which a real crystal may have lost at 300 K. Another order, even of nearly the same energy, can halve or double a heavy mass.", "Values are capped at 50 mₑ. A heavier mass is only rough, and the interpolation's noise can make it far too light.", "Coordinates of k are in the reciprocal axes of the conventional cell.", "The remaining notes are on the crystal's structure and ground state.", "Without a U, the gap in r²SCAN+rVV10 of a compound with moments on an open d shell can be several times too narrow.", "r²SCAN+rVV10 can choose the wrong magnetic order, or give one to a crystal that really has none."], "caution": "Some of these results are doubtful; see the notes after them.", "values": {"electron_mass_mₑ": 17, "electron_masses_by_direction_mₑ": {"at 12° from [1−11]": 9.9, "at 17° from [111]": 18, "at 13° from a": "over 50"}, "electron_density_of_states_mass_mₑ": 8.6, "effective_density_of_conduction_states_at_300_K_per_cm3": 6.3e+20, "conduction_bottom_at": "zone-boundary point k = (0, 0, 0.5)", "distance_to_the_next_conduction_band_of_its_spin_eV": 0.07, "hole_mass_mₑ": "over 50", "hole_masses_by_direction_mₑ": {"at 11° from the normal to the bc plane": 46, "at 9° from c": "over 50", "at 9° from the normal to the ac plane": "over 50"}, "hole_density_of_states_mass_mₑ": 14, "effective_density_of_valence_states_at_300_K_per_cm3": 1.4e+21, "valence_top_at": "Γ", "distance_to_the_next_valence_band_of_its_spin_eV": 0.13}, "structure": {"cell": {"a": 8.802, "b": 9.824, "c": 9.744, "alpha": 103.35, "beta": 109.67, "gamma": 97.33}, "sites": [["N", "2i", 0.0209, 0.0049, 0.2181], ["N", "2i", 0.0211, 0.2905, 0.2805], ["N", "2i", 0.329, 0.2579, 0.4554], ["H", "2i", 0.0131, 0.0992, 0.7853], ["H", "2i", 0.0179, 0.6194, 0.6814], ["H", "2i", 0.0364, 0.406, 0.0605], ["H", "2i", 0.124, 0.0148, 0.1921], ["H", "2i", 0.2456, 0.1637, 0.0258], ["H", "2i", 0.2441, 0.6467, 0.905], ["H", "2i", 0.259, 0.7075, 0.3876], ["H", "2i", 0.2865, 0.4918, 0.0155], ["H", "2i", 0.267, 0.5931, 0.5923], ["H", "2i", 0.4782, 0.0796, 0.1862], ["H", "2i", 0.436, 0.5193, 0.8122], ["H", "2i", 0.48, 0.822, 0.1254], ["H", "2i", 0.4752, 0.1947, 0.6307], ["Mn", "2i", 0.0874, 0.1617, 0.4597], ["C", "2i", 0.1107, 0.9525, 0.8838], ["C", "2i", 0.1121, 0.8066, 0.8508], ["C", "2i", 0.1564, 0.3979, 0.1342], ["C", "2i", 0.1666, 0.3374, 0.2502], ["C", "2i", 0.2434, 0.0501, 0.0045], ["C", "2i", 0.2444, 0.76, 0.9375], ["C", "2i", 0.2992, 0.4477, 0.1096], ["C", "2i", 0.3218, 0.3227, 0.3447], ["C", "2i", 0.3741, 0.003, 0.0934], ["C", "2i", 0.375, 0.8577, 0.0596], ["C", "2i", 0.3751, 0.6977, 0.4659], ["C", "2i", 0.3796, 0.6353, 0.5788], ["C", "2i", 0.4521, 0.4385, 0.2022], ["C", "2i", 0.4668, 0.3759, 0.3213], ["C", "2i", 0.4756, 0.2488, 0.5455], ["Br", "2i", 0.0894, 0.3675, 0.6839], ["Br", "2i", 0.2197, 0.9787, 0.5897]], "relaxed_in": "r²SCAN+rVV10", "starting_structure": "a measured one from the Crystallography Open Database"}, "ground_state": {"method": "r²SCAN+rVV10", "program": "dft", "energy_above_hull_meV_per_atom": 176, "magnetic_order": "antiferromagnetic"}, "notes_on_the_results": {"notes": ["Electrons, whose edge lies at the zone-boundary point k = (0, 0, 0.5): 9.88 mₑ at 12° from [1−11], 17.8 at 17° from [111] and 55 at 13° from a, with a harmonic mean of 17.1. Their density-of-states mass, with all bands and valleys, is 8.61 mₑ. At the edge's own wavevector, the next band of its spin lies 0.21 eV higher. Among the states within 0.1 eV of the edge, that vertical distance falls to about 0.07 eV.", "Holes, whose edge lies at Γ: 46.4 mₑ at 11° from the normal to the bc plane, 130 at 9° from c and 590 at 9° from the normal to the ac plane, with a harmonic mean of 98. Their density-of-states mass, with all bands and valleys, is 14.4 mₑ. At the edge's own wavevector, the next band of its spin lies 0.18 eV lower. Among the states within 0.1 eV of the edge, that vertical distance falls to about 0.13 eV.", "The gap of these bands, 1.77 eV, is well under HSE06's, 3.06, so their edges may be other states than the real ones, or have other shapes."], "on_the_method": {"known_error": "We have no test on magnets or on crystals of molecules or on bands as narrow as its electrons' and holes', whose masses depend strongly on the functional, and whose real carriers often hop as small polarons."}}, "run_times": {"this_property": ["r²SCAN+rVV10 single point with band energies, 4 runs (68 atoms, 60 k-points, spin-polarised): from 1.8 min (bands at 50 k-points) to 14 min (bands at 320 k-points) on 16 vCPUs, summing to 33 min.", "BoltzTraP2, band interpolation and Boltzmann transport (68 atoms, 8 bands, 93 irreducible k-points): 2 s on 4 vCPUs (AMD EPYC).", "Together these used 8.7 vCPU-hours."]}}